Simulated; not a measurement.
{"material": "amorphous SiO₂/largely crystalline HfO₂ with an oxide layer of 75% Ca and 25% P", "family": "dipole layers between amorphous silica and largely crystalline hafnia", "design": {"dopant": "P", "codopant": "Ca", "share": 75}, "added_cations_1e14_per_cm2": {"Ca": 5.44, "P": 1.81}, "method": "Learned potentials made this structure. NEP89 quenched the two films, and PET-MAD relaxed them, and then, with every mass set to 25 u, melted the middle of the stack at 5000 K, held it at 3200 K for 4.5 ps, cooled it to 1400 K in 9 ps and then to 100 K, and relaxed it. r²SCAN at 500 eV (PAW, Γ point, dipole correction) then relaxed it for up to 12 steps, towards 0.12 eV/Å. Atoms tagged 0 stayed where the potentials put them, and those tagged 2 moved as one body. The undoped stacks' and crystalline oxides' values were calculated beforehand in the DFT code, with the same PAW files. A threshold shift is the vacuum step of a blank, which is the same stack with a layer of HfO₂, less this stack's. In trials with P alone, no chain of bonds joined the silica to the hafnia in 3 of 16 cells. The shift of such a cell is that of two separate faces with the oxide between them, and not of a bonded gate stack.", "check_against_measurements": "This method missed its check: for six elements, differences between mean shifts were 0.32 V off, where 0.25 was allowed and predicting no change gives 0.44. That supports a large change's direction, and not its size. The other quantities are unchecked. No measured shift was compared for Ca. No measured shift was compared for P.", "limits": "There is no silicon channel, gate metal or fixed charge, and the layer was put at the interface by hand. The potentials have no explicit long-range electrostatics. PET-MAD's energies favour large dipoles more than r²SCAN's do, so it probably exaggerates differences between layers. The slab's free faces can set its gap. The melt's height is fixed by an assumed volume for each oxide, which the added thickness mostly repeats.", "note": "This is one small glass. Its step scatters from glass to glass by 0.6 to 1.2 V, depending on the layer, so only the mean of many is a prediction. A state's shares are as the DFT code divides it among the atoms, and another division would give other shares.", "zero_of_the_shifts": "The blank only adds HfO₂ to HfO₂, which should shift nothing, yet its vacuum step lies 0.26 ± 0.05 V from that of the stack with no layer, for an unknown cause. So the zero of these shifts is unsure by about that much, and those from the blank were mostly more negative than the measured ones.", "threshold_shift_of_all_cells_V": {"mean": -0.69, "standard_error": 0.088, "cells": 128, "mean_from_the_stack_with_no_layer": -0.425}, "r2SCAN": {"vacuum_step_hafnia_less_silica_eV": 0.155, "slab_gap_eV": 3.885, "highest_filled_state_shares": {"Si": 0.0, "O": 0.96, "Hf": 0.04, "Ca": 0.0, "P": 0.0}, "lowest_empty_state_shares": {"Si": 0.18, "O": 0.66, "Hf": 0.05, "Ca": 0.11, "P": 0.0}, "threshold_shift_V": -1.007, "largest_force_left_eV_per_angstrom": 0.05, "dopants": {"Ca": {"effective_coordination_number": 4.76, "oxygen_bond_angstrom": 2.339, "share_of_its_oxygens_on_Si": 0.52, "share_of_its_oxygens_on_Hf": 0.48}, "P": {"effective_coordination_number": 3.96, "oxygen_bond_angstrom": 1.542, "share_of_its_oxygens_on_Si": 0.0, "share_of_its_oxygens_on_Hf": 0.62}}, "Si_O_Si_bridges": 44, "oxygens_on_one_Si": 8, "O_O_bonds": 0}, "structure_from_the_learned_potentials": {"cell_angstrom": [10.5, 10.5, 29.0], "elements": "Si O Si O O O O O O Si O O O O Si Si O Si O Si O O O O Si O Si Si O O Si O O Si Si Si O O O Si O Si O O O Si Si Si Si O O O O O O O O O O O Si Si O O Si O O Si O O O O O O O Hf Hf O O Hf O O O Hf O O Hf O Hf O O Hf O Hf O O Hf Hf O O Hf O O Hf O O O O Hf Hf Hf O O O O O Hf O Hf O O O O O O O O Hf Hf O O O Hf Hf Hf O O O O O O Hf Hf O O O O O O O O Ca Ca Ca O O O P O P Ca Ca Ca", "tags": "0001010000110101000111100111100111110110010100100001100100011101111000111121211111212121212121111122121121212222111221222221121112212212122212221111111111111111111", "positions_angstrom": [[9.522, 5.212, 6.424], [1.116, 10.161, 7.634], [8.882, 2.516, 6.417], [0.827, 10.334, 11.822], [2.77, 6.05, 5.591], [7.856, 3.645, 12.5], [8.828, 3.955, 5.64], [6.67, 3.954, 8.99], [2.35, 8.626, 5.709], [1.227, 9.735, 6.045], [9.403, 0.268, 13.597], [9.231, 5.826, 12.42], [7.623, 1.512, 6.15], [4.742, 8.073, 10.276], [9.323, 7.994, 6.364], [3.328, 4.432, 9.172], [2.025, 3.406, 5.329], [4.542, 7.228, 8.874], [2.175, 1.933, 7.38], [2.202, 0.621, 11.39], [8.687, 0.512, 11.092], [0.706, 1.942, 9.487], [2.107, 2.217, 11.681], [5.944, 7.46, 8.056], [6.15, 8.318, 6.676], [3.351, 0.036, 12.36], [8.763, 7.166, 11.61], [10.499, 7.988, 9.393], [2.569, 0.333, 9.803], [8.635, 5.38, 7.792], [1.447, 2.0, 5.922], [7.057, 9.294, 10.119], [6.219, 2.245, 10.961], [6.158, 8.405, 11.134], [9.077, 4.359, 11.734], [1.095, 3.031, 10.661], [1.71, 0.561, 5.202], [4.222, 3.119, 9.476], [5.689, 9.043, 12.482], [3.375, 7.465, 6.16], [9.518, 6.581, 5.581], [6.303, 2.931, 12.486], [7.717, 8.217, 6.256], [4.177, 5.769, 9.529], [3.365, 7.484, 7.785], [2.111, 4.739, 6.305], [9.71, 10.211, 12.12], [8.258, 4.146, 8.767], [6.875, 0.624, 7.316], [3.033, 4.495, 7.601], [9.944, 7.774, 7.87], [9.249, 8.581, 12.362], [10.411, 3.402, 11.737], [5.924, 9.937, 6.768], [8.842, 2.826, 8.015], [1.455, 7.862, 10.011], [4.935, 7.755, 5.704], [0.576, 4.932, 6.804], [10.242, 9.147, 5.675], [9.46, 7.024, 10.195], [8.387, 10.106, 9.721], [5.777, 2.676, 9.455], [5.98, 1.523, 8.308], [9.869, 9.471, 9.731], [3.465, 10.342, 14.076], [8.89, 4.456, 10.166], [7.142, 7.121, 11.45], [1.67, 0.915, 8.532], [10.326, 1.927, 6.045], [8.086, 10.448, 8.161], [1.939, 4.277, 10.047], [3.096, 8.782, 14.182], [7.935, 1.589, 15.911], [1.058, 9.53, 16.174], [1.419, 4.608, 23.794], [10.28, 0.015, 19.612], [8.424, 6.053, 22.264], [9.827, 5.755, 17.938], [10.378, 8.68, 19.025], [10.199, 6.869, 19.574], [4.422, 3.476, 18.999], [8.448, 0.734, 19.853], [6.667, 2.217, 21.788], [0.363, 3.917, 17.441], [1.412, 2.164, 23.731], [1.494, 0.806, 20.16], [3.168, 3.46, 23.37], [1.586, 3.22, 18.709], [6.669, 3.467, 23.374], [10.115, 0.811, 17.789], [4.922, 9.858, 23.79], [3.102, 2.139, 19.606], [10.166, 7.46, 21.773], [3.375, 7.272, 19.491], [8.851, 3.393, 17.896], [3.103, 0.966, 17.801], [5.861, 2.019, 15.706], [4.65, 10.108, 18.364], [6.672, 10.187, 21.977], [8.425, 9.865, 23.788], [8.164, 1.527, 17.885], [3.172, 4.931, 21.978], [4.24, 3.256, 16.003], [6.571, 7.12, 19.679], [10.169, 10.186, 21.967], [4.903, 6.112, 20.191], [3.167, 2.21, 21.782], [9.61, 4.825, 15.392], [4.922, 0.801, 22.268], [10.172, 8.714, 23.356], [1.42, 0.798, 22.256], [10.161, 2.214, 21.777], [4.584, 0.754, 20.005], [0.546, 2.535, 15.99], [6.086, 1.042, 17.544], [8.42, 2.172, 23.74], [4.922, 6.049, 22.267], [3.658, 6.192, 17.753], [3.174, 8.712, 23.36], [6.682, 7.465, 21.782], [3.176, 7.458, 21.778], [3.174, 10.183, 21.97], [4.916, 4.61, 23.798], [5.157, 8.569, 19.59], [1.558, 6.35, 20.042], [1.422, 7.417, 23.726], [4.86, 0.362, 14.771], [1.514, 0.846, 16.557], [8.006, 5.18, 16.971], [8.432, 7.421, 23.739], [6.671, 4.938, 21.985], [1.154, 4.631, 13.855], [8.42, 0.805, 22.262], [1.421, 6.044, 22.26], [4.822, 4.578, 17.518], [4.915, 2.167, 23.744], [8.386, 6.343, 20.198], [4.927, 7.418, 23.737], [8.421, 4.615, 23.795], [10.171, 4.932, 21.974], [6.618, 3.906, 16.333], [6.677, 8.715, 23.366], [10.168, 3.461, 23.366], [1.423, 9.858, 23.781], [0.454, 6.938, 14.722], [1.426, 5.264, 16.254], [7.288, 6.886, 16.042], [6.547, 5.578, 18.274], [6.644, 1.902, 13.708], [7.564, 8.206, 18.152], [4.98, 3.713, 12.856], [2.857, 8.169, 11.794], [2.523, 7.777, 16.211], [9.282, 2.473, 14.396], [5.538, 8.694, 16.785], [7.812, 9.263, 15.838], [2.41, 0.964, 14.674], [7.01, 8.277, 16.7], [3.02, 8.81, 18.265], [0.529, 5.439, 14.972], [6.937, 10.166, 13.864], [3.025, 3.264, 13.977], [9.884, 8.875, 14.988]]}, "structure_after_r2SCAN": {"cell_angstrom": [10.5, 10.5, 29.0], "elements": "Si O Si O O O O O O Si O O O O Si Si O Si O Si O O O O Si O Si Si O O Si O O Si Si Si O O O Si O Si O O O Si Si Si Si O O O O O O O O O O O Si Si O O Si O O Si O O O O O O O Hf Hf O O Hf O O O Hf O O Hf O Hf O O Hf O Hf O O Hf Hf O O Hf O O Hf O O O O Hf Hf Hf O O O O O Hf O Hf O O O O O O O O Hf Hf O O O Hf Hf Hf O O O O O O Hf Hf O O O O O O O O Ca Ca Ca O O O P O P Ca Ca Ca", "tags": "0001010000110101000111100111100111110110010100100001100100011101111000111121211111212121212121111122121121212222111221222221121112212212122212221111111111111111111", "positions_angstrom": [[9.522, 5.212, 6.424], [1.116, 10.161, 7.634], [8.882, 2.516, 6.417], [0.968, 10.12, 11.673], [2.77, 6.05, 5.591], [7.861, 3.514, 12.49], [8.828, 3.955, 5.64], [6.67, 3.954, 8.99], [2.35, 8.626, 5.709], [1.227, 9.735, 6.045], [9.619, 0.026, 13.454], [9.218, 5.706, 12.388], [7.623, 1.512, 6.15], [4.769, 8.05, 10.264], [9.323, 7.994, 6.364], [3.318, 4.406, 9.18], [2.025, 3.406, 5.329], [4.542, 7.228, 8.874], [2.175, 1.933, 7.38], [2.326, 0.457, 11.299], [8.774, 0.466, 11.056], [0.694, 1.872, 9.495], [2.142, 2.04, 11.665], [5.944, 7.46, 8.056], [6.15, 8.318, 6.676], [3.518, -0.195, 12.159], [8.817, 7.005, 11.495], [10.558, 7.908, 9.365], [2.666, 0.329, 9.693], [8.635, 5.38, 7.792], [1.447, 2.0, 5.922], [7.04, 9.301, 10.108], [6.284, 2.142, 10.885], [6.224, 8.293, 11.082], [9.084, 4.222, 11.74], [1.127, 2.915, 10.703], [1.71, 0.561, 5.202], [4.243, 3.12, 9.478], [5.846, 8.77, 12.51], [3.375, 7.465, 6.16], [9.518, 6.581, 5.581], [6.362, 2.712, 12.445], [7.717, 8.217, 6.256], [4.133, 5.773, 9.539], [3.365, 7.484, 7.785], [2.111, 4.739, 6.305], [9.841, 10.024, 11.945], [8.258, 4.146, 8.767], [6.875, 0.624, 7.316], [3.033, 4.495, 7.601], [9.944, 7.774, 7.87], [9.282, 8.422, 12.23], [10.408, 3.25, 11.742], [5.924, 9.937, 6.768], [8.842, 2.826, 8.015], [1.542, 7.837, 9.884], [4.935, 7.755, 5.704], [0.576, 4.932, 6.804], [10.242, 9.147, 5.675], [9.657, 6.827, 10.159], [8.382, 10.077, 9.713], [5.791, 2.667, 9.445], [5.98, 1.523, 8.308], [9.832, 9.338, 9.788], [3.636, 10.028, 13.855], [8.91, 4.356, 10.171], [7.222, 6.983, 11.175], [1.67, 0.915, 8.532], [10.326, 1.927, 6.045], [8.086, 10.448, 8.161], [1.949, 4.178, 10.069], [3.181, 8.484, 13.914], [8.022, 0.94, 15.63], [1.396, 9.223, 16.01], [1.61, 3.928, 23.409], [10.459, -0.559, 19.207], [8.615, 5.373, 21.879], [10.028, 5.231, 17.546], [10.56, 8.099, 18.66], [10.388, 6.291, 19.218], [4.51, 2.96, 18.755], [8.619, 0.116, 19.493], [6.858, 1.538, 21.403], [0.552, 3.419, 17.018], [1.603, 1.485, 23.346], [1.689, 0.183, 19.763], [3.359, 2.78, 22.985], [1.773, 2.33, 18.024], [6.86, 2.787, 22.99], [10.253, 0.311, 17.424], [5.113, 9.179, 23.406], [3.319, 1.484, 19.245], [10.357, 6.78, 21.388], [3.566, 6.699, 19.175], [9.056, 2.883, 17.433], [3.445, 0.382, 17.441], [5.951, 1.554, 15.521], [4.894, 9.513, 18.038], [6.863, 9.507, 21.592], [8.616, 9.185, 23.403], [8.321, 1.026, 17.592], [3.363, 4.251, 21.594], [4.364, 2.8, 15.85], [6.776, 6.512, 19.342], [10.36, 9.506, 21.582], [5.097, 5.486, 19.79], [3.358, 1.53, 21.398], [9.848, 4.465, 14.966], [5.113, 0.122, 21.883], [10.363, 8.034, 22.972], [1.611, 0.119, 21.871], [10.352, 1.534, 21.392], [4.789, 0.142, 19.682], [0.66, 2.131, 15.526], [6.259, 0.588, 17.337], [8.611, 1.492, 23.355], [5.113, 5.37, 21.882], [3.828, 5.677, 17.399], [3.364, 8.033, 22.976], [6.873, 6.786, 21.397], [3.367, 6.779, 21.393], [3.365, 9.503, 21.585], [5.107, 3.931, 23.414], [5.379, 7.96, 19.256], [1.741, 5.704, 19.641], [1.612, 6.737, 23.341], [5.03, -0.062, 14.589], [1.749, 0.561, 16.349], [8.188, 4.698, 16.59], [8.623, 6.742, 23.354], [6.862, 4.258, 21.6], [1.443, 4.624, 13.42], [8.611, 0.126, 21.877], [1.612, 5.365, 21.875], [5.001, 4.091, 17.314], [5.106, 1.488, 23.359], [8.59, 5.696, 19.821], [5.118, 6.738, 23.352], [8.612, 3.936, 23.41], [10.362, 4.252, 21.589], [6.827, 3.406, 15.957], [6.868, 8.035, 22.982], [10.358, 2.782, 22.981], [1.614, 9.179, 23.396], [0.657, 6.673, 14.675], [1.672, 4.748, 15.865], [7.355, 6.341, 15.651], [6.777, 4.99, 17.942], [6.774, 1.571, 13.52], [7.78, 7.548, 17.8], [5.029, 3.436, 12.866], [2.868, 7.887, 11.72], [2.715, 7.382, 15.944], [9.243, 2.126, 14.198], [5.798, 8.247, 16.45], [8.115, 8.674, 15.566], [2.616, 0.664, 14.454], [7.233, 7.715, 16.358], [3.232, 8.26, 17.996], [0.75, 5.154, 14.652], [7.219, 9.846, 13.802], [3.069, 3.02, 13.935], [10.208, 8.678, 14.81]]}, "run_times": ["melt and quench of 2 cells with the learned potential PET-MAD, 64 runs (163 atoms): 2,156 to 5,299 s each on 4 vCPUs (AMD EPYC, Intel Xeon).", "r²SCAN relaxation, 128 runs (163 atoms): 114 to 1,486 s each on 16 vCPUs (AMD EPYC, Intel Xeon).", "HSE06 single point, 4 runs (163 atoms): 415 to 686 s each on 16 vCPUs (AMD EPYC, Intel Xeon)."]}